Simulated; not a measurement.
{"formula": "Mg30FeSnO32", "space_group": "P4/mmm", "property": "effective masses", "method": {"name": "r²SCAN+U without spin–orbit coupling or phonons, as the bare bands' conductivity masses, averaged over each edge's carriers at 300 K", "program": "The DFT code and BoltzTraP2 26.3.1"}, "notes": ["A carrier's mass is the harmonic mean over directions.", "The distance to the next band is the least at one k-point, among the states within 0.1 eV of the edge.", "The moments are held in their order, which a real crystal may have lost at 300 K. Another order, even of nearly the same energy, can halve or double a heavy mass.", "The calculated cell is nearly 64 copies of a smaller one. That folds the bands, so the next band can be the same one, brought from another wavevector.", "These masses can depend strongly on the U, and with the same U two codes differed by a quarter in one of our tests. Real carriers in such a crystal may hop as small polarons, which are left out.", "The remaining notes are on the crystal's structure and ground state.", "In our tests on oxides, the gap in r²SCAN with a U missed measured ones by 0.5 eV on average, and was about as often too wide as too narrow.", "r²SCAN+U can choose the wrong magnetic order, or give one to a crystal that really has none."], "caution": "Some of these results are doubtful; see the notes after them.", "structure": {"cell": {"a": 8.515, "c": 8.487}, "sites": [["Mg", "1a", 0, 0, 0], ["Mg", "1b", 0, 0, 0.5], ["Mg", "2e", 0, 0.5, 0.5], ["Mg", "2f", 0, 0.5, 0], ["Mg", "4j", 0.25, 0.25, 0], ["Mg", "4k", 0.2455, 0.2455, 0.5], ["Mg", "8s", 0.2492, 0, 0.2492], ["Mg", "8t", 0.2438, 0.5, 0.2457], ["Fe", "1c", 0.5, 0.5, 0], ["Sn", "1d", 0.5, 0.5, 0.5], ["O", "2g", 0, 0, 0.2495], ["O", "2h", 0.5, 0.5, 0.2304], ["O", "4i", 0, 0.5, 0.2479], ["O", "4l", 0.2482, 0, 0], ["O", "4m", 0.2465, 0, 0.5], ["O", "4n", 0.2396, 0.5, 0], ["O", "4o", 0.2297, 0.5, 0.5], ["O", "8r", 0.2506, 0.2506, 0.2503]], "relaxed_in": "r²SCAN+U (U = 2.5 eV on Fe)", "starting_structure": "a calculated one from the Materials Project"}, "values": {"electron_mass_mₑ": 3.1, "electron_masses_by_direction_mₑ": {"in the ab plane": 3.6, "along c": 2.4}, "electron_density_of_states_mass_mₑ": 1.7, "effective_density_of_conduction_states_at_300_K_per_cm3": 5.5e+19, "distance_to_the_next_conduction_band_of_its_spin_eV": 0.0, "hole_mass_mₑ": 3.0, "hole_masses_by_direction_mₑ": {"in the ab plane": 48, "along c": 1.0}, "hole_density_of_states_mass_mₑ": 5.6, "effective_density_of_valence_states_at_300_K_per_cm3": 3.3e+20, "distance_to_the_next_valence_band_of_its_spin_eV": 0.08}, "ground_state": {"method": "r²SCAN+U", "program": "dft", "energy_above_hull_meV_per_atom": 65, "magnetic_order": "antiferromagnetic"}, "notes_on_the_results": {"notes": ["The remaining notes are on the crystal's structure and ground state.", "The lowest calculated mixture of competing phases rests on the fitted energy of Fe, with which that metal's compounds are usually off by 0.1 eV for each of its atoms, and seldom by over 0.3. Alloys and other metal-rich compounds of Fe are left out in r²SCAN+U, and one of them might lower the mixture."], "on_the_method": {"known_error": "We have no test on magnets or on bands as narrow as its electrons', whose masses depend strongly on the functional and the U, and whose real carriers often hop as small polarons."}}, "run_times": {"this_property": ["r²SCAN+U single point with band energies, 5 runs (128 atoms, 3×3×3 k-mesh, spin-polarised): from 2.0 min (bands at 12 k-points) to 37 min (bands at 320 k-points) on 16 vCPUs (Intel Xeon), summing to 92 min.", "BoltzTraP2, band interpolation and Boltzmann transport (128 atoms, 10 bands, 206 irreducible k-points): 2 s on 4 vCPUs (AMD EPYC).", "Together these used 25 vCPU-hours."]}}